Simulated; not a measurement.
{"formula": "CaScAl2", "space_group": "P4/mmm", "property": "optical response and colour of a metal", "method": {"name": "r²SCAN", "program": "our DFT code", "known_error": "In our tests on 21 metals, its reflectance near 633 nm missed the measured one by 4 percentage points in the median, but by 19 to 28 in copper, TiN and AuAl₂, and in an earlier test by 38 in VN."}, "notes": ["The spectrum is that of independent particles, without local fields or spin–orbit coupling. The free electrons' damping isn't calculated, but taken as 0.1 eV. The transitions between bands are smeared by 0.1 eV, and their lifetimes, which would smooth peaks and dips, are left out.", "A reflectance is a flat surface's at normal incidence, and the colour is that of its mirror reflection in daylight. They and ε are means over polarisations. The film is free-standing and has that mean ε, and the sunlight is AM1.5G. The sphere is far smaller than the wavelength, and a value for a range is a mean over photon energy.", "The lowest plasmon is taken as the first energy at which ε₁ rises through zero with an ε₂ under 2, or under 5 if that zero is sharp. The strongest peak of energy loss can lie far higher. Over 8 eV ε₁ often grazes zero, so the plasmon can be many eV wide, and another zero could have counted. Its energy hasn't been tested against measurement."], "values": {"unscreened_plasma_energy_of_free_electrons_eV": 4.24, "least_unscreened_plasma_energy_over_polarisations_eV": 3.95, "polarisation_of_plasmon_and_onset": "none, as they are those of the mean ε", "lowest_plasmon_eV": 13.19, "interband_onset_eV": null, "reflectance_percent": {"450 nm": 60, "550 nm": 58, "633 nm": 56, "650 nm": 56}, "permittivity_at_633_nm": {"ε1": 2.8, "ε2": 25}, "interband_ε2": {"0.5 eV": 8.0, "0.75 eV": 16, "1 eV": 18, "1.25 eV": 17, "1.5 eV": 22, "2 eV": 25, "3 eV": 13, "5 eV": 4.7}, "colour_CIELAB": {"L*": 80, "a*": -1, "b*": -2, "C*": 2}, "sunlight_absorbed_by_an_opaque_piece_percent": 44, "daylight_through_a_10_nm_film_percent": 19, "width_of_hyperbolic_range_eV": 0.0, "absorption_of_a_small_sphere_in_water_um2_per_um3": {"400 to 700 nm": 14, "700 to 1350 nm": 5.0}, "mean_interband_ε2_from_800_to_2500_nm": 17}, "structure": {"cell": {"a": 3.507, "c": 7.178}, "sites": [["Ca", "1a", 0, 0, 0], ["Sc", "1b", 0, 0, 0.5], ["Al", "2h", 0.5, 0.5, 0.2832]], "relaxed_in": "r²SCAN", "starting_structure": "a calculated one from the Alexandria database"}, "ground_state": {"method": "r²SCAN", "program": "our DFT code", "energy_above_hull_meV_per_atom": 69, "magnetic_order": "none"}, "repeats": [{"of": "a metal's optical spectrum", "report": ["Where the record gives no value, any figure that this repeat has for it isn't a value either.", "Optical spectrum by independent particles, in VASP with r²SCAN, on the structure that r²SCAN relaxed in our DFT code, without local fields or spin–orbit coupling. It takes from our DFT code what the highest bands add to ε₁. The free electrons' damping isn't calculated, but taken as 0.1 eV. VASP smears the transitions by 0.17 eV, against 0.1 in our DFT code, so more of the lowest ones' absorption can show at 0.5 eV.", "The free electrons' plasma energy is 4.22 eV (4.4 across c and 3.9 along c). The plasmon is given for light polarised across c, where the crystal conducts best. That polarisation's ε₁ first rises through zero at 0.91 eV, but with an ε₂ of 12 that is too damped to count as a plasmon. The lowest zero that is sharp, or has little loss, is the plasmon at 13.20 eV.", "The transitions between bands give a mean ε₂ of 9.0 at 0.5 eV, 18 at 1 eV, 24 at 2 eV, 13 at 3 eV and 4.8 at 5 eV. Up to 8 eV, it has a peak of 25 at 1.8 eV. For light polarised across c, their ε₂ is already over 1 at 0.3 eV, the lowest energy that is looked at, so no onset is given. A clear window, in which it stays under 1 just above the plasmon, is looked for only where the plasmon lies under 5 eV.", "At 633 nm (1.96 eV) the mean ε is 3.1 + 25i, which carries no surface plasmon at this wavelength, so that the quality −ε₁/ε₂ counts as 0, and a flat surface reflects 56%, as a mean over polarisations. By axis, ε is 5.0 + 26i across c and −0.67 + 23i along c.", "It reflects 59% at 450 nm, 57% at 550 nm and 55% at 650 nm. In daylight that is a lightness L* of 80, with a* = −1 (red is positive and green negative) and b* = −2 (yellow is positive and blue negative), for a chroma of 2.", "An opaque piece absorbs 45% of sunlight (AM1.5G), and a free film 10 nm thick, with its ε averaged over directions, would pass 19% of daylight.", "A sphere of it in water, far smaller than the wavelength, has a cross-section for absorption, in μm² for each μm³, of 14 from 400 to 700 nm and 5.0 from 700 to 1350 nm, as means over photon energy. It has no strong, clear peak between 0.5 and 5 eV, but rises to 106 by 5 eV. The sphere's plasmon needs ε₁ near −3.5 and a small ε₂.", "From 800 to 2500 nm the transitions between bands give a mean ε₂ of 17. Within that range their ε₂ is 9.0 at 0.5 eV, 17 at 0.75 eV, 18 at 1 eV, 17 at 1.25 eV and 22 at 1.5 eV.", "From 0.96 eV to 1.43 eV, ε₁ is negative for one polarisation and positive for another, and that is the widest of several such stretches. But to count as hyperbolic it has to be larger in size than ε₂ in both, and no such range is 0.05 eV wide. Within that stretch it comes nearest at 1.08 eV, where ε is 7.7 + 11i across c and −2.2 + 33i along c.", "These values are from the mean of the spectra on several k-meshes, whose plasma energies are 4.2, 4.2 and 4.2 eV."]}], "notes_on_the_results": {"notes": ["The free electrons' plasma energy is 4.24 eV (4.4 across c and 4.0 along c). The mean ε₁ first rises through zero at 0.81 eV, but with an ε₂ of 22 that is too damped to count as a plasmon. The lowest zero that is sharp, or has little loss, is the plasmon at 13.19 eV.", "Up to 8 eV, the mean ε₂ of the transitions between bands has a local peak of 26 at 1.8 eV. It is already over 1 at 0.3 eV, the lowest energy that is looked at, so no onset is given. A clear window, in which it stays under 1 just above the plasmon, is looked for only where the plasmon lies under 5 eV.", "At 633 nm, by axis, ε is 4.4 + 26i across c and −0.47 + 23i along c.", "The absorption of a small sphere of it in water has no strong, clear peak between 0.5 and 5 eV, but rises to 107 μm² per μm³ by 5 eV. The sphere's plasmon needs ε₁ near −3.5 and a small ε₂.", "From 0.96 eV to 1.47 eV, ε₁ is negative for one polarisation and positive for another, and that is the widest of several such stretches. But to count as hyperbolic it has to be larger in size than ε₂ in both, and no such range is 0.05 eV wide. Within that stretch it comes nearest at 1.08 eV, where ε is 7.7 + 10i across c and −2.2 + 32i along c."]}, "run_times": {"this_property": ["Our DFT code, r²SCAN single point with independent-particle optics (4 atoms, 648 k-points, 324-point k-mesh for the optics, 51 bands, k·p interpolation between the k-points): 23 s on 4 vCPUs (AMD EPYC)."]}}